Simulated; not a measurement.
{"formula": "Ba2NpZrO6", "space_group": "C2/m", "property": "refractive index and optical absorption", "method": {"name": "r²SCAN by independent particles, moved to HSE06's gap, without excitons, local fields, phonons or spin–orbit coupling", "program": "dft", "known_error": "We have no test on magnets, and in our tests on 54 other crystals with direct gaps over 1.2 eV, it missed the refractive index measured below the gap by 3% on average."}, "notes": ["Spin–orbit coupling, which is left out, splits a partly filled f shell, and may change the gap and this spectrum markedly.", "The onsets share the error of HSE06's gap. We have no test on such magnets, and in our tests on four magnetic dioxides of actinides HSE06 missed the measured gap by 0.3 eV on average.", "The remaining notes are on the crystal's structure and ground state.", "A partly filled 5f shell has several states in r²SCAN, and a calculation can end in one that is up to 0.1 eV per atom above the lowest, with another gap and another ranking of the magnetic orders.", "The ground state's moments on neptunium are the spins alone, without the orbital moments that spin–orbit coupling brings. The real moments on neptunium, and their order, may be quite different, or they may vanish.", "r²SCAN puts the filled 5f levels of neptunium too high and the empty ones too low, so the real gap may be much wider than r²SCAN's, as it was by 1.5 to 2 eV in our tests of three dioxides.", "r²SCAN can choose the wrong magnetic order, or give one to a crystal that really has none."], "caution": "Some of these results are doubtful; see the notes after them.", "structure": {"cell": {"a": 10.516, "b": 6.078, "c": 6.117, "beta": 125.42}, "sites": [["Ba", "4i", 0.2494, 0, 0.7455], ["Np", "2a", 0, 0, 0], ["Zr", "2d", 0, 0.5, 0.5], ["O", "4i", 0.2575, 0, 0.1976], ["O", "8j", 0.0319, 0.2565, 0.29]], "relaxed_in": "r²SCAN", "starting_structure": "a calculated one from the Open Quantum Materials Database"}, "values": {"refractive_index_at_long_wavelengths": 2.0, "electronic_permittivity": 4.02, "refractive_index_at_589_nm": 2.04, "refractive_index_at_589_nm_by_polarisation": {"nearly perpendicular to the bc plane": 2.04, "at 3° from b": 2.04, "along c": 2.05}, "birefringence_at_long_wavelengths": 0.016, "birefringence_at_589_nm": 0.017, "abbe_number": 35, "onset_of_direct_absorption_at_1_per_μm_eV": 4.02, "onset_above_band_gap_eV": 0.29, "onset_of_direct_absorption_at_10_per_μm_eV": 4.6, "direct_absorption_at_589_nm_per_μm": 0, "efficiency_of_an_ideal_solar_cell_0.5_μm_thick_by_direct_absorption_percent": 0.1}, "ground_state": {"method": "r²SCAN", "program": "dft", "energy_above_hull_meV_per_atom": 11, "magnetic_order": "antiferromagnetic"}, "notes_on_the_results": {"notes": ["Every transition is moved up by 1.98 eV, which makes the least direct gap 3.74 eV, as in HSE06. That is also its band gap.", "The transition across r²SCAN's least direct gap is forbidden or nearly so: its Kane energy 2|p|²/m is under 0.01 eV. No transition at that point up to 3.0 eV higher has a mean Kane energy of 1 eV.", "The polarisations' onsets lie close together: their spread, from where one reaches 1 per μm to where all do, is 0.05 eV.", "Up to 11 eV, the mean ε₂, smoothed by 0.1 eV, has 5 peaks, of which the lowest in energy and the most prominent are 0.48 at 4.2 eV, 1.5 at 4.8 eV, 5.1 at 8.3 eV and 5.8 at 9.6 eV.", "The shift exceeds the gap that it corrects, so the strength of the absorption near the edge is uncertain. Where that absorption is strong, the index is uncertain too, even at long wavelengths. In a magnet one shift for all transitions is crude, and those within an ion's own shell, which colour many such crystals, are missing. With Np, spin–orbit coupling could lower the edge by anything from almost nothing to about 1.2 eV, and no value from this spectrum is corrected for that. If p, d or f levels of Np form a band edge, spin–orbit coupling mixes them, which can brighten a weak or forbidden transition, though not one that parity forbids. r²SCAN misplaces the f levels of Np, so the transitions from or to them are unreliable.", "The remaining notes are on the crystal's structure and ground state.", "The crystal's relaxation began in space group P-1 with 10 atoms in the primitive cell, and ended within 0.03 Å of the higher symmetry of space group C2/m."]}, "run_times": {"this_property": ["HSE06 single point with band energies, with its SCF unconverged, 2 runs (20 atoms, 24 k-points, bands at 5 k-points, spin-polarised): 92 s to 3.4 min each on 16 vCPUs (Intel Xeon).", "PBEsol+U single point, 2 runs (20 atoms, 12 k-points, spin-polarised): 20 s to 3.2 min each on 4 vCPUs (Intel Xeon).", "PBEsol+U search for the lowest filling of the orbitals (20 atoms, 12 k-points, spin-polarised, light settings): 4.7 min on 4 vCPUs (Intel Xeon).", "HSE06 single point with band energies (20 atoms, 24 k-points, bands at 5 k-points, spin-polarised): 5.4 min on 16 vCPUs (AMD EPYC).", "r²SCAN single point with independent-particle optics, 2 runs (20 atoms, 108 k-points, spin-polarised): 58 s (1 k-point for the optics, 84 empty bands) and 39 min (120 empty bands, k·p interpolation between the k-points) on 16 vCPUs.", "Together these used 14 vCPU-hours."]}}